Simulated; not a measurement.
{"formula": "ScNi", "space_group": "Pm-3m", "property": "relaxed structure and ground state", "method": {"name": "r²SCAN+D4", "program": "dft", "in_general": "The crystal is relaxed with density functional theory in a plane-wave PAW code, using r²SCAN+D4, with spin. That is r²SCAN, a meta-GGA functional, with the D4 correction for dispersion forces. DFT starts from a learned potential's guess (PET-MAD or PET-OMat) where that lies near the starting structure, and from the starting structure too where the guess goes far. A few collinear magnetic orders are tried wherever a moment survives, and the relaxation keeps the starting symmetry unless such an order lowers it. All this is at 0 K, for perfectly ordered crystals, without zero-point energy, spin–orbit coupling or a Hubbard U. D4 adds an attraction between pairs of atoms, whose strength goes by their elements, their numbers of neighbours and their estimated charges, and a term for triples. For many elements the pairs' strength can change abruptly with the number of neighbours, which put steps of up to 40 meV per atom in the energies of their measured crystals as we scaled the cells. Such steps turned up with Be, Na, Mg, K, Ca, Cr, Mn, Fe, Co, Ni, Rb, Sr, Tc, Ru, Pd, In, Sn, Cs, Ba, Eu, Re, Os, Tl and Pb, though seldom with some of them. Smaller ones, of up to about 7 meV per atom, also turned up with some of the other elements, most often Mo and W."}, "notes": ["The dispersion term of r²SCAN+D4 can change abruptly with an atom's number of neighbours. As we scaled measured crystals' cells, this put steps of up to 12 meV per atom in the energies of some with Ni. We didn't check this crystal or its elements' references for such a step. One could make its cell and energy wrong."], "structure": {"cell": {"a": 3.137}, "sites": [["Sc", "1a", 0, 0, 0], ["Ni", "1b", 0.5, 0.5, 0.5]], "relaxed_in": "r²SCAN+D4", "starting_structure": "a measured one from the Crystallography Open Database", "before_relaxation": {"space_group": "Pm-3m", "cell": {"a": 3.171}, "sites": [["Sc", "1a", 0, 0, 0], ["Ni", "1b", 0.5, 0.5, 0.5]]}}, "values": {"volume_Å3_per_atom": 15.44, "density_g_per_cm3": 5.57, "formation_energy_eV_per_atom": -0.465, "band_gap_eV": 0.0, "magnetic_order": "none"}, "measured": ["Measured at an unlisted temperature: a = 3.171 Å (Transactions of the Metallurgical Society of AIME 224, 1082, 1962; COD 1523178). The relaxed volume is 3.2% smaller."], "notes_on_the_results": {"notes": ["Relaxed ScNi: space group Pm-3m, 2 atoms in the primitive cell, 15.44 Å³ per atom, 5.57 g/cm³", "Neighbours: Sc has 8 Ni at 2.72 Å and 6 Sc at 3.14 Å. Ni has 8 Sc at 2.72 Å and 6 Ni at 3.14 Å.", "Formation energy: −0.465 eV per atom, from hcp Sc (space group P6_3/mmc, ferromagnetic in r²SCAN+D4, unlike the real metal; the moments lower it by about 40 meV per atom) and ferromagnetic fcc Ni (space group Fm-3m).", "Magnetism: no moments. No lower state came from starting with parallel or opposed spins. The first, coarse run had moments, which died in the relaxation.", "Band gap (r²SCAN+D4): none, so it is a metal. The density of states at the Fermi level, averaged over about 0.1 eV, is 0.65 per eV per atom."]}, "run_times": {"this_calculation": ["r²SCAN+D4 single point, 8 runs: from 2 s (2 atoms, 2,048 k-points, light settings) to 36 s (4 atoms, 1,024 k-points, spin-polarised, light settings) on 4 vCPUs (Intel Xeon), summing to 96 s.", "r²SCAN+D4 relaxation, 3 runs (2 atoms, 4 steps): from 13 s (6,912 k-points) to 32 s (2,916 k-points, spin-polarised) on 4 vCPUs (Intel Xeon), summing to 72 s.", "r²SCAN+D4 single point with band energies (2 atoms, 1,372 k-points, bands at 231 k-points): 3 s on 4 vCPUs (Intel Xeon).", "Together these used 11 vCPU-minutes."]}}